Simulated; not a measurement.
{"formula": "MgNbPd4", "space_group": "C2/m", "property": "plasma frequency and Fermi velocity", "method": {"name": "r²SCAN", "program": "The DFT code and BoltzTraP2 26.3.1", "known_error": "In our tests on 28 metals, its plasma frequencies missed the measured ones by 13% in the median and were mostly too high, most of all in the magnets Fe and FeSn, at 1.7 and 2.6 times the measured."}, "notes": ["BoltzTraP2 interpolated the bands from 614 irreducible k-points. The sums over the Fermi surface are at 300 K, without spin–orbit coupling. The plasma frequency is Drude's, unscreened. All electrons are taken to have one mean free path λ, which isn't calculated. Correlations that make electrons heavier are left out."], "values": {"plasma_frequency_eV": 4.79, "rms_fermi_velocity_1e5_m_per_s": 5.28, "resistivity_times_mean_free_path_1e-16_ohm_m2": 11.9, "lowest_plasma_frequency_eV": 3.62, "highest_plasma_frequency_eV": 6.41, "resistivity_times_mean_free_path_along_best_axis_1e-16_ohm_m2": 6.83, "resistivity_times_mean_free_path_along_worst_axis_1e-16_ohm_m2": 20.4}, "structure": {"cell": {"a": 9.378, "b": 2.842, "c": 7.672, "beta": 114.26}, "sites": [["Mg", "2a", 0, 0, 0], ["Nb", "2c", 0, 0, 0.5], ["Pd", "4i", 0.3319, 0, 0.6667], ["Pd", "4i", 0.3373, 0, 0.1669]], "relaxed_in": "r²SCAN", "starting_structure": "a calculated one from the Alexandria database"}, "ground_state": {"method": "r²SCAN", "program": "dft", "energy_above_hull_meV_per_atom": 79, "magnetic_order": "none"}, "notes_on_the_results": {"notes": ["The plasma frequency is 6.41 eV along b, 3.81 at 15° from the normal to the ab plane and 3.62 at 15° from a, with a root mean square of 4.79. On their own k-mesh, these sums have 0.49 states per eV and atom at the Fermi level.", "The resistivity times λ is 6.83 × 10⁻¹⁶ Ω m² along b, 17.6 at 4° from the normal to the ab plane and 20.4 at 4° from a, with a harmonic mean of 11.9."]}, "run_times": {"this_property": ["r²SCAN single point with band energies (6 atoms, 525 k-points, bands at 216 k-points): 12 s on 4 vCPUs (AMD EPYC).", "r²SCAN single point with band energies, 2 runs (6 atoms, 525 k-points): 5 s (bands at 320 k-points) and 10 s (bands at 614 k-points) on 16 vCPUs.", "BoltzTraP2, band interpolation and Boltzmann transport, 2 runs (6 atoms, 6 bands): 6 s (216 irreducible k-points) and 7 s (614 irreducible k-points) on 4 vCPUs (Intel Xeon).", "Together these used 5.7 vCPU-minutes."]}}